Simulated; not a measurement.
{"formula": "Mo6GeSi", "space_group": "Pm-3", "property": "orbital make-up of the electronic states", "method": {"name": "r²SCAN, with Löwdin's projections of the states", "program": "our DFT code", "known_error": "In our tests on 61 crystals, our DFT code and VASP agreed within 0.05 eV on a centre and 1 point on a share nine times in ten, but another choice of orbitals often changes a share by 10 to 60% of itself, and typically moves a centre by 0.1 eV, or by 0.3 for an early metal's d and 0.7 for a metal's p."}, "notes": ["Our DFT code projects the states on free atoms' orbitals, made orthogonal by Löwdin's method, and our own script averages over energy, so counts and shares are approximate.", "A shell's centre is the mean energy of the middle 80% of its filled states, over all its element's atoms, and its marks are the means around their 10% and 90% points. Its count includes its share of the bonds, so a formally empty shell has one too.", "Energies are from the Fermi level, and states are counted down to −17 eV. A shell may have gaps between its marks, so its centre is a mean and needn't be a level. Weight in a distant band can pull a mark far out, and the centre too.", "Densities of states are of both spins, and are converged to about 5%, except beside narrow peaks and in dips. Those at the Fermi level are averaged over about 0.1 eV, so beside a steep edge they take in its tail.", "The rest of the states lies in shells that aren't named, such as most elements' outer s, or in no orbital, as between the atoms. Most metals' empty p shells aren't projected on, so their neighbours' counts and shares take in part of that weight."], "structure": {"cell": {"a": 4.909}, "sites": [["Mo", "6f", 0.2523, 0, 0.5], ["Ge", "1a", 0, 0, 0], ["Si", "1b", 0.5, 0.5, 0.5]], "relaxed_in": "r²SCAN", "starting_structure": "a calculated one from the Open Quantum Materials Database"}, "values": {"filled_shells": {"Mo 4d": {"electrons_per_atom": 5.3, "centre_eV": -3.13, "lower_mark_eV": -5.6, "upper_mark_eV": -1.0}, "Ge 4s": {"electrons_per_atom": 1.2, "centre_eV": -10.44, "lower_mark_eV": -11.0, "upper_mark_eV": -6.8}, "Ge 4p": {"electrons_per_atom": 2.9, "centre_eV": -4.53, "lower_mark_eV": -6.2, "upper_mark_eV": -1.8}, "Si 3p": {"electrons_per_atom": 2.8, "centre_eV": -4.43, "lower_mark_eV": -6.1, "upper_mark_eV": -1.7}}, "states_at_the_fermi_level_per_eV_per_atom": 0.45, "mean_states_per_eV_per_atom_in_ranges_from_the_fermi_level": {"−1.5 to 0 eV": 0.46, "−0.3 to 0 eV": 0.46, "0 to 0.3 eV": 0.46, "0 to 1.5 eV": 0.68}, "shares_at_the_fermi_level_percent": {"Mo 4d": 88, "Ge 4p": 3, "Si 3p": 3, "the rest": 5}, "states_at_the_fermi_level_per_eV_per_atom_of_its_element": {"Mo 4d": 0.53, "Ge 4s": 0.009, "Ge 4p": 0.11, "Si 3p": 0.1}}, "ground_state": {"method": "r²SCAN", "program": "our DFT code", "energy_above_hull_meV_per_atom": 2, "magnetic_order": "none"}, "notes_on_the_results": {"notes": ["Within 1.5 eV of the Fermi level the density of states, per eV and atom and averaged over about 0.1 eV, is highest (1.50) at the lower end of that range. Within 1.5 eV of the Fermi level it is lowest (0.25) at −1.10 eV."]}, "run_times": {"this_property": ["Our DFT code, r²SCAN single point with density of states (8 atoms, 7×7×7 k-mesh, 14×14×14 k-mesh for the density of states): 26 s on 4 vCPUs (AMD EPYC)."]}}